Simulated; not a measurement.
{"formula": "CoFe2F8", "space_group": "I-42m", "property": "magnetic ground state among collinear orders", "method": {"name": "r²SCAN+U (U = 2.3 eV on Co and 2.5 eV on Fe)", "program": "dft", "known_error": "On oxides and halides with a U in our tests, it told rightly whether a magnet has a net moment or is an antiferromagnet in 158 of 184, missed measured ordered moments by 0.3 μB on average, and gave an order to 10 of 11 that really have none. Its competing phases and elements may have used any of our builds. Put on one zero, their energies agreed within 0.13 meV per atom in nine of ten, but about one magnetic run in fifty ended in another state."}, "notes": ["The moments are spins alone, and a site's is that within a sphere whose radius is about 0.4 of its atom's shortest bond.", "A label such as F2 counts that element's sites, in the structure's order.", "In our tests on five chlorides and bromides, the gap in r²SCAN with a U was up to 1.5 eV too narrow. We have tested no fluoride, whose gap may be several eV too narrow."], "caution": "Some of these results are doubtful; see the notes after them.", "values": {"magnetic_order": "antiferromagnetic", "kind_of_order_is_decided_in_this_method": true, "net_moment_μB_per_formula_unit": 0.0, "site_moments_μB": {"Co": [2.6, -2.6], "Fe": [4.04, -4.04], "F2": [0.08, -0.08]}, "list_of_orders": [{"order": "the ground state's order (spins opposed in none of the Co–Fe pairs at 3.63 Å, all of the Fe–Fe pairs at 3.68 Å and all of the bridged Co–Fe pairs at 3.86 Å)", "energy_meV_per_magnetic_atom": -77}, {"order": "spins opposed in half of the Co–Fe pairs at 3.63 Å, half of the Fe–Fe pairs at 3.68 Å and all of the bridged Co–Fe pairs at 3.86 Å", "energy_meV_per_magnetic_atom": -60}, {"order": "spins opposed in half of the Co–Fe pairs at 3.63 Å, all of the Fe–Fe pairs at 3.68 Å and half of the bridged Co–Fe pairs at 3.86 Å", "energy_meV_per_magnetic_atom": -59}, {"order": "Co opposed to Fe (spins opposed in all of the Co–Fe pairs at 3.63 Å, none of the Fe–Fe pairs at 3.68 Å and all of the bridged Co–Fe pairs at 3.86 Å)", "energy_meV_per_magnetic_atom": -41}, {"order": "parallel spins", "energy_meV_per_magnetic_atom": 0}]}, "structure": {"cell": {"a": 4.654, "c": 11.255}, "sites": [["Co", "2a", 0, 0, 0], ["Fe", "4e", 0, 0, 0.3227], ["F", "8i", 0.2052, 0.2052, 0.1904], ["F", "8i", 0.223, 0.223, 0.4289]], "relaxed_in": "r²SCAN+U (U = 2.3 eV on Co and 2.5 eV on Fe)", "starting_structure": "a calculated one from the Open Quantum Materials Database"}, "ground_state": {"method": "r²SCAN+U", "program": "dft", "energy_above_hull_meV_per_atom": 68}, "notes_on_the_results": {"notes": ["By their coarse meshes of k-points, the list's energies can be several meV off.", "The crystal's relaxation began in space group I-4 with 11 atoms in the primitive cell, and ended within 0.03 Å of the higher symmetry of space group I-42m.", "Spins are parallel out to 3.63 Å, and opposed in all of the Fe–Fe pairs at 3.68 Å and in all of the Co–Fe pairs at 3.85 Å. The spins form alternating (100) layers, 2.3 Å apart. The pairs that F bridges at over 140° are Co–F–Fe at 3.85 Å (165°), all opposed.", "This is the lowest state found from 12 collinear starts. The list's distances and energies, per Co or Fe atom, are from rougher runs with fewer k-points, on the structure relaxed from parallel spins. With the two compared states relaxed and with the full k-points, this state lies 79 meV per Co or Fe atom below parallel spins. The list leaves out further states, from −42 up.", "The electrons with a U may settle in several states, and this is the lowest that a search found in this cell."]}}